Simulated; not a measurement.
{"fragment": "CH3CH2CH2", "formula": "C3H7", "face": "Mo(321)", "about": "Part of a network of reactions for the thermal atomic layer deposition of Mo on itself. The slab was cut from the crystal at rev-vdW-DF2's lattice (a = 3.149 Å), and is 8.2 Å thick, with its lowest 45% of atoms held. It has narrow (110) terraces, between close-packed steps. In rev-vdW-DF2's tests of this slab with Cl, CO and an adatom, a finer k-mesh than the energies' moved an energy of adsorption by up to 0.02 eV (0.9%), a wider cell (where the site was the same) by 0.010 eV (0.5%), and more held layers by 0.007 eV (0.4%), where the percentages are of those energies' mean size.", "method": "Plane-wave PAW DFT. rev-vdW-DF2 made the structures and vibrations, from starts that learned potentials proposed, and r²SCAN+rVV10, optB88-vdW and RPBE are single points on those structures. optB88-vdW is close kin to rev-vdW-DF2, so their agreement shows little, and RPBE has no dispersion, so it binds large fragments too weakly. A star marks what is adsorbed. Each fragment is alone in its cell on a clean face, where a film that grows is crowded and rough. Energies are electronic, with no zero-point energy unless they say so. The slab is Mo66, with its lowest 30 atoms held, in a cell of 1.11 nm² by 25 Å, with a dipole correction. Its k-mesh is 2×2 shifted for structures and 3×3 for energies, which are extrapolated from a Gaussian smearing of 0.2 eV. Each energy had a search for lower electronic states. rev-vdW-DF2's also tested for a magnet, and the other methods have spin only where it found one. Free molecules and solids were relaxed in rev-vdW-DF2 too, in cells and meshes of their own, and each method has one cutoff for them and the slab. Atoms count as bonded within 1.22 times the sum of their covalent radii plus 0.1 Å, and hollows of different stacking aren't told apart. Wavenumbers are with the slab held still, so by the reduced mass the stretch of a bond to one of its atoms is too low, by up to about half where that atom is much the lighter.", "search": "The learned potential PET-MAD relaxed 112 starts, which were made by docking it at random sites. It then tried 64 changes to the lowest. Another learned potential relaxed 144 more starts. DFT relaxed 5 of the proposed structures.", "known_errors": ["Against 9 binding energies of H, O and small molecules on Ru, Rh and Ir, derived from measurements, the mean absolute error was 0.33 eV (29% of the mean size) in rev-vdW-DF2, 0.49 (43%) in r²SCAN+rVV10, 0.33 (29%) in optB88-vdW and 0.29 (25%) in RPBE. In rev-vdW-DF2, all of them were too strong. RPBE's error is mostly that of NH₃ and two alkanes, which it binds too weakly or not at all. In rev-vdW-DF2, 7 differences between them of over 0.2 eV (0.61 on average) were 25% off, and 100% had the right sign. So rev-vdW-DF2 missed our pass mark (0.2 eV and 25%, with differences under 50% off and 85% right in sign). Trends between faces are barely tested. No measured case had a halogen, a precursor or a large ligand, or was on Mo or a compound.", "A random 75 early fragments were searched again, about three times as hard and from another seed. In rev-vdW-DF2 that found a state over 0.1 eV lower (3% of a mean formation energy) in 6 of them, by at most 0.8 eV. The larger ones among them had had about 50 to 65 starts on PET-MAD, where later ones have 112."], "first_starts_that_became_something_else_on_PET-MAD": {"CH3CHCH2* + H*": 1}, "formation_energy_eV": {"reaction": "3 CH4(g) → CH3CH2CH2* + 2.5 H2(g)", "rev-vdW-DF2": 0.7, "r²SCAN+rVV10": 0.71, "optB88-vdW": 0.72, "RPBE": 1.74, "range": "1.04 eV, 107% of their mean size (0.02 eV without RPBE)", "signs": "agree"}, "in_rev-vdW-DF2": {"bonded": "C to 2 Mo; C to 1 Mo; H to 1 Mo", "bonds_to_the_slab_Å": {"C1–Mo(s)": [2.26, 2.38], "C4–Mo(s)": [2.49], "H6–Mo(s)": [1.98]}, "own_bonds_Å": {"C1–C4": 1.52, "C4–H6": 1.18, "C4–C7": 1.53}, "bader_charge_e": -0.44, "bader_charges_e": {"C1": -0.41, "C4": -0.02, "C7": 0.03}, "work_function_eV": {"clean": 4.45, "with_it": 3.96}, "d_band_centre_of_the_bonded_atoms_when_clean_eV": -0.15, "largest_move_of_a_slab_atom_Å": 0.16, "wavenumbers_cm-1": "53 64 118 160 217 288 381 427 576 720 852 959 984 1036 1101 1146 1225 1283 1350 1361 1430 1438 1577 2075 2744 2922 2956 2987 2993 3010", "poses_and_their_eV_above_it_on_the_structures_mesh": [["C to 2 Mo; C to 1 Mo; H to 1 Mo", 0.0], ["C to 2 Mo; C to 1 Mo; H to 1 Mo", 0.02], ["C to 2 Mo; C to 1 Mo; H to 1 Mo", 0.15], ["C to 3 Mo; C to 1 Mo; H to 1 Mo", 0.21]], "structure_Å": "C1 0.00 0.00 1.98; H2 1.09 -0.20 2.14; H3 -0.57 -0.78 2.49; C4 -0.34 1.40 2.46; H5 -1.06 1.35 3.29; H6 -0.99 2.03 1.69; C7 0.85 2.30 2.78; H8 1.57 2.30 1.95; H9 0.53 3.34 2.96; H10 1.36 1.93 3.69; Mo(s) -1.01 0.83 0.13; Mo(s) 0.90 -1.07 0.05"}, "run_times": ["a search for a fragment's poses with the learned potential PET-MAD (76 atoms): 271 s on 16 vCPUs (AMD EPYC).", "relaxations with a learned potential, and not DFT (76 atoms): 24 s on one shared H100.", "rev-vdW-DF2 relaxation of a slab, 6 runs (66 to 76 atoms): 29 to 352 s each on 16 vCPUs (AMD EPYC).", "rev-vdW-DF2 single point on a slab, with a search for lower electronic states, 3 runs (66 to 76 atoms): 16 to 332 s each on 16 vCPUs (AMD EPYC).", "r²SCAN+rVV10 single point on a slab, with a search for lower electronic states, 2 runs (66 to 76 atoms): 117 to 244 s each on 16 vCPUs (AMD EPYC).", "optB88-vdW single point on a slab, with a search for lower electronic states, 2 runs (66 to 76 atoms): 36 to 120 s each on 16 vCPUs (AMD EPYC, Intel Xeon).", "RPBE single point on a slab, with a search for lower electronic states, 2 runs (66 to 76 atoms): 34 to 42 s each on 16 vCPUs (AMD EPYC).", "rev-vdW-DF2 force constants of an adsorbate by finite differences in the DFT code, 2 runs (76 atoms): 518 to 645 s each on 16 vCPUs (AMD EPYC)."]}